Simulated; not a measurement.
{"formula": "Pd2CuSn", "space_group": "P4/mmm", "property": "Mössbauer parameters", "of": {"nucleus": "119Sn"}, "method": {"name": "r²SCAN", "program": "dft", "known_error": "In our tests its isomer shifts missed 27 measured ones by 0.12 mm/s on average, and its splittings were typically a quarter off, and too large for tin(II)."}, "notes": ["The parameters are for atoms at rest. Velocities are for the γ ray of 23.87 keV. The splitting has the sign of eQVzz, for the excited level's tabulated quadrupole moment Q of −132 mb (Stone, IAEA, INDC(NDS)-0833, 2021).", "The isomer shift is against CaSnO₃ or SnO₂, from the density at the nucleus by a straight line that is fitted to the measured shifts of 27 sites. How well it ranks similar crystals hasn't been tested.", "Spin–orbit coupling is left out, which can move the gradients at and beside Sn. In our tests it moved some heavy elements' by next to nothing, and Bi's in Bi₂Se₃ by over half."], "values": {"sites": {"Sn": {"isomer_shift_mm_per_s": 1.56, "quadrupole_splitting_mm_per_s": 0.35, "Vzz_1e21_V_per_m2": -4.17, "asymmetry": 0, "Vzz_axis": "along c"}}}, "structure": {"cell": {"a": 4.012, "c": 3.816}, "sites": [["Pd", "2e", 0, 0.5, 0.5], ["Cu", "1a", 0, 0, 0], ["Sn", "1c", 0.5, 0.5, 0]], "relaxed_in": "r²SCAN", "starting_structure": "a calculated one from the Alexandria database"}, "ground_state": {"method": "r²SCAN", "program": "dft", "energy_above_hull_meV_per_atom": 44, "magnetic_order": "none"}, "notes_on_the_results": {"notes": ["By Löwdin's projections, Sn's valence shell holds 1.42 s and 2.78 p electrons, of which the p orbital along the axis of Vzz holds 0.92 electrons, and the two across it 0.93 each on average. These counts move charge from anions to cations, so they compare only between sites with like neighbours, and to about 0.03 electron. In our tests an imbalance of under 0.2 electron followed the gradient poorly. In a few test crystals an s electron was worth about +3.6 mm/s of shift, and a p electron −0.4.", "The remaining notes are on the crystal's structure and ground state.", "Another structure of this formula, one from Alexandria in space group Pmmn, lies 34 meV per atom below the crystal."]}, "run_times": {"this_property": ["r²SCAN single point with electric field gradients (4 atoms, 15,680 k-points): 20 s on 16 vCPUs (Intel Xeon).", "r²SCAN single point with electric field gradients (4 atoms, 6,000 k-points): 23 s on 4 vCPUs (AMD EPYC).", "r²SCAN single point (4 atoms, 3,528 k-points): 34 s on 4 vCPUs (Intel Xeon).", "Together these used 9.1 vCPU-minutes."]}}